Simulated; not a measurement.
{"reaction": "[Co(SO₄)(H₂O)₅]⁺ + e⁻ ⇌ [Co(SO₄)(H₂O)₅]", "what": "Reduction of Co(III) with 1 × sulfate, at a net charge of +1, to Co(II), with no proton", "ligand": {"name": "sulfate", "as_a_neutral_molecule": "H₂SO₄", "SMILES_without_its_movable_protons,_and_with_its_donors_numbered": "[O-:1]S([O-:2])(=[O:3])=[O:4]"}, "about": "An equilibrium in water at 25 °C and infinite dilution, of the sort that decides what wet etches, cleans and polishes dissolve and keep in solution. A complex here has one central atom, and is given in its lowest form found, with whatever number of bound waters that has. Ions and ligands are crossed to fill series, so many of these species would really precipitate, polymerise or react further, or form too slowly to be seen, and none of that is considered.", "series": ["Reduction of M(III) with 1 × sulfate, at a net charge of +1, to M(II), with no proton", "Reduction of Co(III) with 1 × L, at a net charge of +1, to Co(II), with no proton", "Reduction of Co(III) with n × sulfate, at a net charge of +3 − 2n, to Co(II), with no proton", "Reduction of Co(III) with 1 × sulfate, at a net charge of q, to Co(II), with no proton"], "method": {"solvent": "There are two models of the water, both inside a continuum. The fuller one gives each solute 12 explicit outer waters, beyond any that are bound to its centre. The other has no outer waters. The continuum has no hydrogen bonds, and hydrates small or highly charged ions too weakly, so without outer waters a reaction that neutralises charge is often too favourable by many powers of ten.", "structures": "The learned potential OrbMol-v2, with a cheap continuum and corrections from DFT, searched the number of bound waters, the donors, the protons' places, the shape and the conformation. The lowest forms were then relaxed in B3LYP-D4 by PySCF, in C-PCM water with SMD's radii, with def2-SVP on H to F, def2-TZVP on heavier atoms (less the main groups' f functions), and diffuse functions on N, chalcogens and halogens. They were ranked by their free energy in ωB97M-V, the main method, less 8 kJ/mol for each bound water, which is our estimate of its gain from outer waters. The lowest was given outer waters, as were any close second and any likely form with one or two more bound waters, which may last only among outer ones. The lowest of those was then taken, by that method and the potential's vibrations, or by DFT's own where those were in doubt. It's used in every method. The model with no outer waters uses the form from which that cluster was begun, which needn't be its own lowest. Except under its clusters, a species is described below as it is with no outer waters.", "outer_waters": "The learned potential searched about 250 arrangements of the outer waters on that form, and B3LYP-D4 relaxed the whole of the likeliest cluster in which the solute keeps its protons and ligands. Its vibrations are from one-sided differences of DFT's forces, less the potential's estimate of their anharmonic error. A solute X has the chemical potential of X(H₂O)₁₂, less that of (H₂O)₁₂ at a twelfth of the liquid's concentration. One minimum so stands for the liquid's many arrangements. Bound waters may come off as it relaxes, which leaves more than 12 outer ones, and those further ones are subtracted at water's own chemical potential. The solute's conformation isn't searched again among the waters, so it may keep an inner hydrogen bond that they would really open. A free ligand, or an ion with only water's ligands, usually has the mean of two or three independent searches. Any CCSD(T) value with outer waters is ωB97M-V's, plus what CCSD(T) changes in the reaction without them, in which each proton is for this counted as H₃O⁺ less H₂O. There is none if a species has another form among the waters.", "free_energies": "All methods share the terms for nuclear motion: a rigid rotor with B3LYP-D4's unscaled harmonic vibrations, from differences of its forces, with Grimme's free-rotor entropy for modes under about 100 cm⁻¹. Small imaginary wavenumbers, which waters' nearly free turns often give, count as real. The terms include the spin's multiplicity and the symmetry number, which for a complex and its clusters is that of its donors on the nearest ideal polyhedron, halved if it's chiral and its ligand isn't. A linear complex has the whole molecule's, if that is larger. Other forms, conformers and orbital degeneracy aren't counted. Solutes are at 1 mol/L, and water is the pure liquid.", "stand_ins": "So it searched again, with a closed-shell element standing in for the centre, for the forms of [Co(SO₄)(H₂O)₅]⁺. DFT relaxed both results with the real element, and the second was taken if it was clearly lower or a new form.", "energies": "Final energies are single points by PySCF, in the def2-TZVPD basis with density fitting, in SMD's continuum of water at 25 °C, with SMD18's radii for Br and I and at least 2 Å for each metal. Elements past Kr have def2's scalar-relativistic core potentials, and there is no other relativity, no spin–orbit coupling and no counterpoise correction. The second continuum is C-PCM, with 1.2 times the van der Waals radii (1.32 Å for H, and at least 2.4 Å for metals) and no surface tensions. The values in a vacuum are on the same structures. There most ions with two or more negative charges don't bind their last electrons, which only the basis holds in. Open shells are unrestricted. Several fillings of the centre's open shell were tried where its levels lie close. ", "water": "With outer waters, a water molecule's chemical potential is the step from (H₂O)₁₂ to (H₂O)₁₃, by the means of about 16 searches of each. Without them, it's that of one molecule in the continuum, at 55.34 mol/L.", "protons": "With outer waters, the proton's chemical potential is calculated, as the step from (H₂O)₁₂ to H⁺(H₂O)₁₂. Without them it isn't calculated: its hydration free energy is −1112.5 kJ/mol, which Tissandier and colleagues derived from measurements (as given by Kelly, Cramer and Truhlar, J. Phys. Chem. B 111, 408).", "electrons": "The electron is at the standard hydrogen electrode, with H₂ gas at 1 bar calculated in the same method.", "properties": "Charges, spins and Wiberg's bond orders are of ωB97M-V's orbitals in SMD, in intrinsic atomic orbitals that are built on the free atoms' Hartree–Fock orbitals. The frontier levels are that calculation's too, where the lowest empty one is often a diffuse state, and the dipole is about the centre of mass.", "tests": "Of 464 species that were searched again with twice the starts, 13 came out over 14 kJ/mol lower with outer waters, which is 2.5 powers of ten in a constant, and 13 as much higher. The largest fall was 25 kJ/mol. Of 925 searches of outer waters on ions that had several, 1 ended over 25 kJ/mol above their middle one, or the lower of two. Such a stray is left out, but wouldn't be noticed in a complex with a ligand, which nearly always has only one. In 189 reactions with no outer waters, ωB97M-V/def2-QZVPPD was 2.9 kJ/mol from the main method on average (4.2% of their free energies' mean size). In 189 reactions with no outer waters, ωB97M-V by Psi4 was 0.9 kJ/mol from the main method on average (1.3% of their free energies' mean size).", "runs": "The runs below include those on rival forms, whose warnings needn't apply to the forms that are used."}, "results": [{"model": "with 12 outer waters", "equation": "[Co(SO₄)(H₂O)₅]⁺ + e⁻ ⇌ [Co(SO₄)(H₂O)₅]", "known_error": "Against 76 potentials that were measured, or follow from measured constants, ωB97M-V's values with 12 outer waters were 0.20 V off on average (34% of their mean size), with a mean error of +0.12. The other methods' average misses were: PBE0-D3(BJ) 0.19, r²SCAN-D4 0.31, CCSD(T) 0.08 (on 12). Between like-charged cases that differ only in the ion or the ligand, the 104 changes were off by 35% of their measured mean size, and 96% of the 83 of 0.2 V or more had the right sign. Within one oxidation state, the 46 changes were off by 14% of their measured mean size, and 100% of the 35 of 0.2 V or more had the right sign. The check of ωB97M-V, whose marks were 0.3 V, 50% and 85%, was passed. For the 4 with this case's charges, the mean error was +0.19. For the 7 with this ion, the mean error was +0.07, with a standard deviation of 0.13. Too few have this ligand to give an error for those.", "scatter": "Independent searches of one solute's outer waters scatter by about 6 kJ/mol, which here is a standard deviation of about 0.08 in the value.", "standard potential against the hydrogen electrode, in V": {"ωB97M-V": 1.72, "PBE0-D3(BJ)": 1.92, "r²SCAN-D4": 0.97}, "agreement": "The 3 methods agree in sign, and span 0.95, or 55% of ωB97M-V's value. They share the structures and the model of the water, whose errors aren't in that spread."}, {"model": "with no outer waters", "equation": "[Co(SO₄)(H₂O)₅]⁺ + e⁻ ⇌ [Co(SO₄)(H₂O)₅]", "known_error": "Against 76 potentials that were measured, or follow from measured constants, ωB97M-V's values with no outer waters were 0.47 V off on average (83% of their mean size), with a mean error of +0.43. The other methods' average misses were: PBE0-D3(BJ) 0.36, r²SCAN-D4 0.27, LC-ωPBE-D3(BJ) 0.44, CCSD(T) 0.29 (on 12). Between like-charged cases that differ only in the ion or the ligand, the 104 changes were off by 29% of their measured mean size, and 99% of the 83 of 0.2 V or more had the right sign. Within one oxidation state, the 46 changes were off by 18% of their measured mean size, and 100% of the 35 of 0.2 V or more had the right sign. The check of ωB97M-V, whose marks were 0.3 V, 50% and 85%, was missed. For the 4 with this case's charges, the mean error was +0.48. For the 7 with this ion, the mean error was +0.54, with a standard deviation of 0.31. Too few have this ligand to give an error for those.", "standard potential against the hydrogen electrode, in V": {"ωB97M-V": 2.34, "PBE0-D3(BJ)": 2.3, "r²SCAN-D4": 1.41, "LC-ωPBE-D3(BJ)": 2.17}, "agreement": "The 4 methods agree in sign, and span 0.93, or 40% of ωB97M-V's value. They share the structures and the model of the water, whose errors aren't in that spread.", "in_another_continuum": {"ωB97M-V in C-PCM": 2.61}}], "free_energy's_parts_kJ_per_mol, with H₂ as the reductant": {"ωB97M-V energy in a vacuum": 735.6, "ωB97M-V SMD solvation": 205.7, "the protons' cited hydration": -1112.5, "B3LYP-D4 nuclear motion, with spin and symmetry": -54.5, "total with no outer waters": -225.8, "ωB97M-V change to the model with outer waters": 59.9, "total with 12 outer waters": -165.9}, "species": [{"species": "[Co(SO₄)(H₂O)₅]⁺", "spin": "singlet", "spins_tried": ["singlet", "quintet"], "coordination_number": 6, "shape": "octahedral", "opposite_each_other": ["H₂O and H₂O", "H₂O and H₂O", "H₂O and sulfuryl O of SO₄"], "bonds_to_the_centre": [{"donor": "sulfuryl O of SO₄", "B3LYP-D4_lengths_Å": [1.884], "ωB97M-V_bond_orders": [0.45]}, {"donor": "H₂O", "B3LYP-D4_lengths_Å": [1.915, 1.916, 1.927, 1.927, 1.942], "ωB97M-V_bond_orders": [0.38, 0.38, 0.34, 0.34, 0.31]}], "ωB97M-V_charges_e": {"Co": 1.5, "SO₄": -1.44, "H₂O, on average": 0.19}, "most_positive_proton": {"on": "O", "ωB97M-V_charge_e": 0.455, "B3LYP-D4_bond_length_Å": 0.975}, "ωB97M-V_levels_eV": {"highest filled": -10.501, "lowest empty": -1.07}, "ωB97M-V_dipole_D": 27.26, "ωB97M-V_SMD_solvation_energy_kJ_per_mol": -555.7, "B3LYP-D4_zero_point_energy_kJ_per_mol": 392.1, "symmetry_number": 4, "searched": {"relaxations by the learned potential": 1320, "constitutions ranked by DFT": 57, "forms that DFT began to relax": 29}, "other_forms": [{"form": "[Co(SO₄)(H₂O)₄]⁺", "spin": "singlet", "shape": "octahedral", "donors": {"sulfuryl O of SO₄": 2, "H₂O": 4}, "free_energy_above_it_with_no_outer_waters_kJ_per_mol": {"ωB97M-V": -1.4, "PBE0-D3(BJ)": 2.8, "r²SCAN-D4": 4.8, "LC-ωPBE-D3(BJ)": -3.2}}, {"form": "[Co(HSO₄)(OH)(H₂O)₄]⁺", "spin": "quintet", "shape": "octahedral", "donors": {"sulfuryl O of HSO₄": 1, "H₂O": 4, "OH": 1}, "the_ligands'_movable_protons_are_on": {"sulfuryl O": 1}, "free_energy_above_it_with_no_outer_waters_kJ_per_mol": {"ωB97M-V": 41.1, "PBE0-D3(BJ)": 7.5, "r²SCAN-D4": 35.4, "LC-ωPBE-D3(BJ)": 37.7}}], "B3LYP-D4_harmonic_wavenumbers_cm⁻¹": "32 98 132 135 159 196 204 215 225 238 251 259 281 291 299 327 416 424 435 445 448 464 495 505 516 566 614 638 641 652 712 783 810 818 842 855 885 994 1020 1064 1108 1209 1569 1595 1610 1612 1624 2997 3023 3684 3688 3700 3728 3731 3756 3764 3767", "B3LYP-D4_atoms_Å": "Co 0.000 0.000 0.000; O -0.589 -1.102 -1.411; S -2.086 -1.277 -1.806; O -2.101 -2.209 -2.916; O -2.781 -1.785 -0.604; O -2.586 0.068 -2.166; O 1.155 -1.452 0.520; O 1.293 0.736 -1.225; O 0.791 1.060 1.422; O -1.317 -0.660 1.226; O -1.196 1.428 -0.446; H 1.201 -2.127 -0.182; H 2.220 0.614 -0.948; H -0.707 2.184 -0.820; H 0.174 1.200 2.164; H -0.916 -1.301 1.841; H -1.820 1.106 -1.170; H 2.073 -1.183 0.709; H 1.063 1.951 1.137; H -2.003 -1.171 0.692; H 1.209 0.295 -2.091", "forms_compared_with_outer_waters": {"about": "Each is from its own search, and as DFT left it. Their free energies are by ωB97M-V and the learned potential's vibrations, and are unsure by about 10 kJ/mol. ", "forms": [{"form": "[Co(SO₄)(H₂O)₅]⁺", "spin": "singlet", "shape": "octahedral", "donors": {"sulfuryl O of SO₄": 1, "H₂O": 5}, "free_energy_kJ_per_mol": 0}, {"form": "[Co(SO₄)(H₂O)₄]⁺", "spin": "singlet", "shape": "octahedral", "donors": {"sulfuryl O of SO₄": 2, "H₂O": 4}, "free_energy_kJ_per_mol": 26}]}, "its_clusters_with_outer_waters": [{"hydrogen_bonds_given_to_the_outer_waters": 8, "hydrogen_bonds_taken_from_them": 5, "ωB97M-V_charge_on_them_e": 0.57, "B3LYP-D4_bonds_to_the_centre_Å": {"sulfuryl O of SO₄": [1.91], "H₂O": [1.898, 1.91, 1.928, 1.93, 1.941]}, "ωB97M-V_chemical_potential_less_that_with_no_outer_waters_kJ_per_mol": -75.5}], "the_first_cluster's_B3LYP-D4_atoms_Å": "Co 0.000 0.000 0.000; O -0.795 -1.300 -1.152; S -2.212 -1.865 -1.044; O -2.363 -2.807 -2.151; O -2.324 -2.526 0.275; O -3.156 -0.729 -1.140; O 1.586 -1.063 -0.031; O 0.474 0.960 -1.567; O 0.934 1.320 1.049; O -0.566 -0.936 1.604; O -1.618 1.040 0.159; H 1.621 -1.781 -0.728; H 1.415 1.280 -1.645; H -1.585 1.884 -0.380; H 0.549 1.371 1.973; H 0.142 -1.563 1.965; H -2.363 0.525 -0.249; H 2.430 -0.547 -0.025; H 0.829 2.240 0.645; H -1.311 -1.538 1.353; H 0.274 0.464 -2.419; O 0.061 -0.066 -3.955; H 0.026 -1.051 -3.963; H 0.956 0.182 -4.294; O -0.112 -2.817 -3.743; H -0.972 -2.911 -3.272; H -0.152 -3.414 -4.505; O 0.638 3.705 -0.026; H 1.406 3.910 -0.582; H -0.110 3.587 -0.654; O -1.677 3.136 -1.485; H -2.435 3.728 -1.362; H -1.926 2.521 -2.227; O -0.264 1.246 3.414; H 0.306 1.079 4.181; H -0.634 0.375 3.177; O 2.964 1.817 -1.977; H 3.419 1.473 -1.171; H 3.056 2.781 -1.945; O -2.388 1.193 -3.258; H -1.565 0.790 -3.605; H -2.729 0.538 -2.618; O 1.592 -3.154 -1.640; H 1.052 -3.082 -2.468; H 2.435 -3.557 -1.897; O 3.625 0.655 0.376; H 4.428 0.472 0.888; H 2.996 1.089 0.984; O 1.022 -2.789 2.553; H 1.968 -2.617 2.428; H 0.775 -3.424 1.830; O 0.062 -4.266 0.471; H 0.587 -3.944 -0.295; H -0.790 -3.792 0.408; O 2.652 0.645 -4.505; H 2.825 1.315 -5.183; H 2.863 1.083 -3.650"}, {"species": "[Co(SO₄)(H₂O)₅]", "spin": "quartet", "spins_tried": ["quartet"], "ωB97M-V_⟨S²⟩": 3.754, "coordination_number": 6, "shape": "octahedral", "opposite_each_other": ["H₂O and H₂O", "H₂O and H₂O", "H₂O and sulfuryl O of SO₄"], "bonds_to_the_centre": [{"donor": "sulfuryl O of SO₄", "B3LYP-D4_lengths_Å": [2.071], "ωB97M-V_bond_orders": [0.2]}, {"donor": "H₂O", "B3LYP-D4_lengths_Å": [2.129, 2.134, 2.135, 2.136, 2.142], "ωB97M-V_bond_orders": [0.16, 0.16, 0.15, 0.15, 0.15]}], "ωB97M-V_charges_e": {"Co": 1.42, "SO₄": -1.69, "H₂O, on average": 0.05}, "ωB97M-V_spin_on_the_centre": 2.79, "most_positive_proton": {"on": "O", "ωB97M-V_charge_e": 0.435, "B3LYP-D4_bond_length_Å": 0.971}, "ωB97M-V_levels_eV": {"highest filled": -9.818, "lowest empty": 0.508}, "ωB97M-V_dipole_D": 28.43, "ωB97M-V_SMD_solvation_energy_kJ_per_mol": -350.1, "B3LYP-D4_zero_point_energy_kJ_per_mol": 369.3, "symmetry_number": 4, "searched": {"relaxations by the learned potential": 880, "constitutions ranked by DFT": 79, "forms that DFT began to relax": 18}, "other_forms": [{"form": "[Co(SO₄)(H₂O)₄]", "spin": "quartet", "shape": "octahedral", "donors": {"sulfuryl O of SO₄": 2, "H₂O": 4}, "free_energy_above_it_with_no_outer_waters_kJ_per_mol": {"ωB97M-V": 7.3, "PBE0-D3(BJ)": 9.9, "r²SCAN-D4": 10.9, "LC-ωPBE-D3(BJ)": 5.5}}], "B3LYP-D4_harmonic_wavenumbers_cm⁻¹": "43 52 77 88 106 113 124 132 135 142 150 160 173 196 213 244 246 290 315 326 332 376 380 395 397 415 445 450 534 552 564 570 579 587 598 608 887 922 934 987 1045 1136 1576 1580 1586 1593 1595 3220 3236 3751 3752 3752 3801 3802 3827 3828 3828", "B3LYP-D4_atoms_Å": "Co 0.000 0.000 0.000; O -1.025 -0.214 1.786; S -0.461 -0.920 3.004; O -0.205 -2.339 2.628; O -1.429 -0.826 4.101; O 0.825 -0.258 3.361; O 1.773 0.589 1.020; O 0.656 -2.028 0.121; O -0.689 2.013 -0.189; O -1.773 -0.623 -1.027; O 1.050 0.336 -1.828; H 1.946 1.543 0.994; H 1.579 0.365 1.972; H 0.402 -2.327 1.038; H 1.618 -2.131 0.067; H -1.655 2.114 -0.185; H -0.386 2.468 -0.991; H -1.986 -1.564 -0.913; H -1.786 -0.471 -1.985; H 1.822 -0.236 -1.969; H 0.525 0.266 -2.642", "its_clusters_with_outer_waters": [{"hydrogen_bonds_given_to_the_outer_waters": 7, "hydrogen_bonds_taken_from_them": 9, "ωB97M-V_charge_on_them_e": 0.03, "B3LYP-D4_bonds_to_the_centre_Å": {"sulfuryl O of SO₄": [2.111], "H₂O": [2.12, 2.136, 2.137, 2.141, 2.166]}, "ωB97M-V_chemical_potential_less_that_with_no_outer_waters_kJ_per_mol": -22.7}], "the_first_cluster's_B3LYP-D4_atoms_Å": "Co 0.000 0.000 0.000; O -1.031 -0.501 1.773; S -0.537 -1.473 2.815; O -0.551 -2.831 2.194; O -1.433 -1.416 3.976; O 0.849 -1.101 3.185; O 1.698 0.536 1.180; O 0.819 -2.000 -0.133; O -0.847 1.958 0.106; O -1.730 -0.672 -1.067; O 0.998 0.561 -1.784; H 1.780 1.485 1.473; H 1.538 0.027 2.011; H 0.427 -2.552 0.576; H 1.792 -1.959 0.051; H -1.808 1.938 -0.168; H -0.410 2.616 -0.456; H -2.018 -1.554 -0.713; H -1.515 -0.793 -2.024; H 1.831 0.047 -1.949; H 0.428 0.333 -2.549; O -2.202 1.222 4.471; H -1.916 0.281 4.419; H -2.238 1.435 5.415; O 0.974 -2.822 -2.766; H 0.923 -3.776 -2.931; H 0.816 -2.699 -1.800; O -0.679 -0.813 -3.564; H -0.130 -1.629 -3.481; H -1.082 -0.830 -4.445; O -2.456 -2.986 0.139; H -2.293 -3.795 -0.369; H -1.823 -3.024 0.891; O -3.623 0.449 2.047; H -3.508 0.949 2.874; H -2.739 0.036 1.922; O 1.805 3.038 2.162; H 0.888 3.054 2.536; H 2.399 3.079 2.927; O -0.851 2.958 2.745; H -0.967 2.564 1.854; H -1.267 2.323 3.370; O 3.146 -1.050 -2.346; H 2.551 -1.773 -2.639; H 3.420 -1.321 -1.447; O -3.398 1.485 -0.494; H -3.025 0.650 -0.852; H -3.628 1.240 0.434; O 3.457 -1.509 0.427; H 3.115 -0.628 0.687; H 3.467 -2.023 1.274; O 3.086 -2.767 2.829; H 2.342 -2.161 3.040; H 2.621 -3.613 2.638; O 1.315 -4.879 2.358; H 0.608 -4.196 2.316; H 1.345 -5.261 1.467"}], "run_times": ["a search by a learned potential (OrbMol-v2, with a cheap continuum), with single points by B3LYP-D4 in C-PCM water in PySCF, 4 runs (21 to 24 atoms): 327 to 1,767 s each on 16 vCPUs (AMD EPYC, Intel Xeon).", "relaxation of the likeliest forms by B3LYP-D4 in C-PCM water, in PySCF, 2 runs (21 atoms): 889 to 1,047 s each on 8 vCPUs (Intel Xeon).", "a search by a learned potential (OrbMol-v2, with a cheap continuum), with single points and forces by B3LYP-D4 in C-PCM water in PySCF, 5 runs (21 atoms): 332 to 1,291 s each on 16 vCPUs (AMD EPYC, Intel Xeon).", "a search by a learned potential (OrbMol-v2, with a cheap continuum and a closed-shell stand-in for the centre), with single points and forces by B3LYP-D4 in C-PCM water in PySCF (21 atoms): 495 s on 16 vCPUs (AMD EPYC).", "relaxation of the likeliest forms by B3LYP-D4 in C-PCM water, in PySCF, 5 runs (21 to 24 atoms): 482 to 3,722 s each on 16 vCPUs (AMD EPYC, Intel Xeon).", "a search by a learned potential (OrbMol-v2, with a cheap continuum), with single points by B3LYP-D4 in C-PCM water in PySCF (3 atoms): 18 s on 8 vCPUs (AMD EPYC).", "relaxation of the likeliest forms by B3LYP-D4 in C-PCM water, in PySCF (3 atoms): 17 s on 4 vCPUs (AMD EPYC).", "vibrations by B3LYP-D4 in C-PCM water, in PySCF, 2 runs (2 to 3 atoms): 5 to 7 s each on 4 vCPUs (AMD EPYC).", "def2-TZVPD single points in PySCF, in four functionals in SMD water, and in ωB97M-V also in C-PCM and a vacuum, 16 runs (2 to 21 atoms): 5 to 2,307 s each on 4 vCPUs (AMD EPYC, Intel Xeon).", "vibrations by B3LYP-D4 in C-PCM water, in PySCF, 6 runs (18 to 21 atoms): 322 to 872 s each on 16 vCPUs (AMD EPYC, Intel Xeon).", "a search of outer waters by a learned potential (OrbMol-v2, with a cheap continuum), 3 runs (54 to 57 atoms): 820 to 1,035 s each on 32 vCPUs (AMD EPYC, Intel Xeon).", "relaxation with outer waters by B3LYP-D4 in C-PCM water, in PySCF, 2 runs (54 to 57 atoms): 1,188 to 1,732 s each on 16 vCPUs (AMD EPYC, Intel Xeon).", "def2-TZVPD single points in PySCF, in three functionals in SMD water, 3 runs (54 to 57 atoms): 1,129 to 1,478 s each on 32 vCPUs (AMD EPYC, Intel Xeon).", "vibrations with outer waters by B3LYP-D4 in C-PCM water, in PySCF, 7 runs (57 atoms): 2,066 to 3,100 s each on 32 vCPUs (AMD EPYC, Intel Xeon).", "relaxation with outer waters by B3LYP-D4 in C-PCM water, in PySCF (57 atoms): 1,641 s on 32 vCPUs (AMD EPYC).", "relaxation by B3LYP-D4 in C-PCM water, in PySCF (2 atoms): 17 s on 4 vCPUs (AMD EPYC)."]}